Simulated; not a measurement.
{"formula": "Ag3UBr2F6", "space_group": "C2/m", "property": "refractive index and optical absorption", "method": {"name": "r²SCAN+U by independent particles, moved to HSE06's gap, without excitons, local fields, phonons or spin–orbit coupling", "program": "dft", "known_error": "We have no test on magnets, and in our tests on 54 other crystals with direct gaps over 1.2 eV, it missed the refractive index measured below the gap by 3% on average."}, "notes": ["In a magnet one shift for all transitions is crude, and those within an ion's own shell, which colour many such crystals, are missing. With uranium, spin–orbit coupling could lower the edge by anything from almost nothing to about 1.2 eV, and no value from this spectrum is corrected for that. If p, d or f levels of uranium form a band edge, spin–orbit coupling mixes them, which can brighten a weak or forbidden transition, though not one that parity forbids, and can shrink the spread between polarisations. r²SCAN+U misplaces the f levels of uranium, so the transitions from or to them are unreliable.", "Spin–orbit coupling, which is left out, splits a partly filled f shell, and may change the gap and this spectrum markedly.", "The onsets share the error of HSE06's gap. We have no test on such magnets, and in our tests on four magnetic dioxides of actinides HSE06 missed the measured gap by 0.3 eV on average.", "The remaining notes are on the crystal's structure and ground state.", "The ground state's moments on uranium are the spins alone, without the orbital moments that spin–orbit coupling brings. The real moments on uranium, and their order, may be quite different, or they may vanish.", "In our tests on UO₂, CeO₂ and CeF₃, the gap in r²SCAN+U was about 1 to 3 eV too narrow (against the measured gaps in Chen and Kaltsoyannis, J. Phys. Chem. C 126, 11426, 2022; Lukens et al., Chemical Science, 2023; and Itoh et al., Journal of Luminescence, 2009).", "With spin–orbit coupling a gap in r²SCAN+U is usually too narrow, so it needn't be nearer the real one than the gap without.", "r²SCAN+U can choose the wrong magnetic order, or give one to a crystal that really has none."], "caution": "The crystal's structure or ground state is in some doubt; see the notes after the results.", "values": {"refractive_index_at_long_wavelengths": 1.79, "electronic_permittivity": 3.22, "refractive_index_at_589_nm": 1.84, "refractive_index_at_589_nm_by_polarisation": {"at 41° from c": 1.77, "along b": 1.86, "at 43° from a": 1.89}, "birefringence_at_long_wavelengths": 0.111, "birefringence_at_589_nm": 0.124, "abbe_number": 20, "onset_of_direct_absorption_at_1_per_μm_eV": 3.09, "onset_above_band_gap_eV": 0.15, "onset_of_direct_absorption_at_10_per_μm_eV": 4.42, "direct_absorption_at_589_nm_per_μm": 0, "efficiency_of_an_ideal_solar_cell_0.5_μm_thick_by_direct_absorption_percent": 3.7}, "structure": {"cell": {"a": 14.077, "b": 7.262, "c": 4.798, "beta": 91.45}, "sites": [["Ag", "2a", 0, 0, 0], ["Ag", "4f", 0.25, 0.25, 0.5], ["U", "2d", 0, 0.5, 0.5], ["Br", "4i", 0.1825, 0, 0.1722], ["F", "4i", 0.3775, 0, 0.7319], ["F", "8j", 0.0606, 0.2922, 0.7461]], "relaxed_in": "r²SCAN+U (U = 1 eV on uranium)", "starting_structure": "a calculated one from the Alexandria database"}, "ground_state": {"method": "r²SCAN+U", "program": "dft", "energy_above_hull_meV_per_atom": 28, "magnetic_order": "ferromagnetic", "kind_of_order_is_decided_in_this_method": false}, "notes_on_the_results": {"notes": ["Every transition is moved up by 0.96 eV, which makes the least direct gap 2.95 eV, as in HSE06. That is also its band gap, to within 0.02 eV.", "The transition across r²SCAN+U's least direct gap, at Γ, is weak: its Kane energy 2|p|²/m is 0.04 eV, as a mean over polarisations. That is summed over the 3 transitions within about 0.03 eV of the lowest. The first transition at that point whose mean Kane energy is 1 eV or more lies 2.36 eV higher.", "Some polarisation reaches 1 per μm at 3.03 eV, and at 3.19 eV all of them do, a spread of 0.16 eV. The first polarisation lies along b and the last at 18° from a, 90° apart.", "Up to 10 eV, the mean ε₂, smoothed by 0.1 eV, has 5 peaks, of which the lowest in energy and the most prominent are 0.51 at 3.4 eV, 3.3 at 7.1 eV, 4.4 at 8.3 eV and 4.2 at 9.1 eV.", "Sunlight (AM1.5G) offers 2.2 mA/cm² above the band gap of 2.94 eV, of which a film 500 nm thick on a mirror, with no reflection at its front, absorbs 1.5. With only the radiative loss of a perfect absorber with that gap, a film's efficiency would be 3.7%.", "The remaining notes are on the crystal's structure and ground state.", "The magnetic order is undecided, since the lowest states are too close to rank with confidence."]}, "run_times": {"this_property": ["HSE06 single point with band energies, 2 runs (12 atoms, 32 k-points, bands at 3 k-points, spin-polarised): 3.2 to 4.2 min each on 16 vCPUs (Intel Xeon).", "PBEsol+U single point, 2 runs (12 atoms, 12 k-points, spin-polarised): 6 s each on 4 vCPUs (AMD EPYC).", "PBEsol+U search for the lowest filling of the orbitals (12 atoms, 12 k-points, spin-polarised, light settings): 56 s on 4 vCPUs (AMD EPYC).", "r²SCAN+U single point with independent-particle optics, 2 runs (12 atoms, 150 k-points, spin-polarised): 31 s (1 k-point for the optics, 32 empty bands) and 17 min (60 empty bands, k·p interpolation between the k-points) on 16 vCPUs (AMD EPYC).", "Together these used 6.6 vCPU-hours."]}}